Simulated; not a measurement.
{"formula": "Tl3BrF2", "space_group": "P2_1/m", "property": "band gap", "method": {"name": "HSE06, without phonons or spin–orbit coupling, but for the values that name the coupling", "program": "dft", "known_error": "In our tests on ten halides of Tl or Pb, HSE06 without spin–orbit coupling missed the measured gap by 0.3 eV on average, either way."}, "notes": ["HSE06's band edges were sought on its k-mesh, at points where the ground state's bands lie at or near their edges, and where its own levels pointed to a narrower gap. So a place that symmetry doesn't fix is usually taken from those bands, and is only rough.", "The change that spin–orbit coupling makes to the gap is from HSE06 made self-consistent with it.", "In our tests on five halides of Tl or Pb, HSE06's gap with the coupling was 0.4 to 1.0 eV narrower than the measured one.", "Coordinates of k are in the reciprocal axes of the conventional cell."], "structure": {"cell": {"a": 6.97, "b": 6.13, "c": 7.405, "beta": 102.95}, "sites": [["Tl", "2e", 0.1098, 0.25, 0.4594], ["Tl", "2e", 0.1891, 0.25, 0.9551], ["Tl", "2e", 0.6141, 0.25, 0.7592], ["Br", "2e", 0.6291, 0.25, 0.3393], ["F", "4f", 0.0923, 0.5001, 0.2009]], "relaxed_in": "r²SCAN+rVV10", "starting_structure": "a calculated one from the Alexandria database"}, "values": {"band_gap_eV": 3.64, "gap_type": "indirect", "valence_top_at": "near k = (0.27, 0, −0.14)", "conduction_bottom_at": "near k = (0.44, 0.35, −0.46)", "least_direct_gap_eV": 3.69, "least_direct_gap_at": "near k = (0.28, 0, −0.08)", "band_gap_with_spin_orbit_eV": 3.41, "gap_type_with_spin_orbit": "direct, or nearly so", "least_direct_gap_with_spin_orbit_eV": 3.41}, "ground_state": {"method": "r²SCAN+rVV10", "program": "dft", "energy_above_hull_meV_per_atom": 22, "band_gap_eV": 3.2, "band_gap_with_spin_orbit_eV": 2.96, "magnetic_order": "none"}, "run_times": {"this_property": ["HSE06 single point with band energies, 2 runs (12 atoms): 12 s (18 k-points, bands at 4 k-points) and 26 s (3×3×3 k-mesh, bands at 11 k-points) on 16 vCPUs (Intel Xeon).", "HSE06+SOC single point with band energies (12 atoms, 18 k-points, bands at 4 k-points): 2.3 min on 16 vCPUs (Intel Xeon).", "Together these used 47 vCPU-minutes."]}}